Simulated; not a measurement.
{"formula": "La2MgZn2", "space_group": "Cmmm", "property": "relaxed structure and formation energy", "method": {"name": "r²SCAN", "program": "dft", "known_error": "On alloys and other crystals with few anions or none in our tests, it missed measured formation enthalpies by 0.05 eV per atom and volumes by 1.5% on average. Its competing phases and elements may have used any of our builds. Put on one zero, their energies agreed within 0.13 meV per atom in nine of ten, but about one magnetic run in fifty ended in another state."}, "notes": ["A learned potential took the relaxation's first steps, and DFT finished it. No distortion of lower symmetry was looked for, except any that an order of spins or orbitals brings, so the crystal may be unstable against one.", "The hull is built from a list of measured and predicted phases of these elements, in the same method. Most of those were relaxed by a learned potential and then loosely by DFT, which in a few left the potential's cell as it was.", "The states at the Fermi level are averaged over about 0.1 eV.", "The formation energy is relative to double hcp La, hcp Mg and hcp Zn.", "Our list of phases has no other structure of this formula, so none was compared."], "caution": "Some of these results are doubtful; see the notes after them.", "structure": {"cell": {"a": 4.6, "b": 15.374, "c": 3.744}, "sites": [["La", "4i", 0, 0.1291, 0], ["Mg", "2c", 0.5, 0, 0.5], ["Zn", "4j", 0, 0.2962, 0.5]], "relaxed_in": "r²SCAN", "before_relaxation": {"source": "a calculated one from the Alexandria database", "space_group": "Cmmm", "cell": {"a": 4.649, "b": 15.397, "c": 3.674}, "sites": [["La", "4i", 0, 0.1272, 0], ["Mg", "2c", 0.5, 0, 0.5], ["Zn", "4j", 0, 0.2972, 0.5]]}}, "values": {"formation_energy_eV_per_atom": -0.269, "energy_above_hull_meV_per_atom": 33, "cohesive_energy_eV_per_atom": 2.77, "band_gap_eV": 0.0, "states_at_fermi_level_per_eV_per_atom": 0.98, "unenhanced_sommerfeld_coefficient_mJ_per_K2_per_mol_of_atoms": 2.31, "density_g_per_cm3": 5.43, "volume_Å3_per_atom": 26.48, "magnetic_order": "ferromagnetic", "kind_of_order_is_decided_in_this_method": true, "net_moment_μB_per_formula_unit": 1.1, "dimensions_of_bonding": 3, "is_polar": false, "nearest_neighbours_Å": {"Zn–Zn": 2.7, "Mg–Zn": 3.13, "La–Zn": 3.18}, "neighbours": {"La": "6 Zn at 3.18 Å, 4 Mg at 3.57 Å and 3 La (2 at 3.74 and 1 at 3.97 Å)", "Mg": "2 Zn at 3.13 Å (180° apart) and 8 La at 3.57 Å", "Zn": "2 Zn at 2.70 Å (117° apart), 1 Mg at 3.13 Å and 6 La at 3.18 Å"}, "shortest_distances_of_other_pairs_Å": {"Mg–Mg": 3.74}, "lowest_mixture_of_other_formulas": [{"formula": "LaMgZn", "space_group": "P-62m", "share_of_atoms": 0.6, "formation_energy_eV_per_atom": -0.284, "structure_is_by_analogy": true}, {"formula": "LaZn", "space_group": "Pm-3m", "share_of_atoms": 0.4, "formation_energy_eV_per_atom": -0.329, "structure_is_from": "the Materials Project"}], "energy_above_that_mixture_meV_per_atom": 33}, "notes_on_the_results": {"notes": ["DFT often gives a metal weak moments that the real one lacks, so this one's may not be real."]}, "run_times": {"relaxation_and_ground_state": ["The learned potential PET-MAD, first guess at the structure, which DFT may not use (5 atoms): 16 s on 4 vCPUs (AMD EPYC).", "r²SCAN single point, 9 runs: from 10 s (5 atoms, 324 k-points, light settings) to 38 s (5 atoms, 640 k-points, spin-polarised) on 4 vCPUs (AMD EPYC), summing to 2.9 min.", "r²SCAN single point, 2 runs (10 atoms, 192 k-points, spin-polarised, light settings): 12 s each on 16 vCPUs (AMD EPYC).", "r²SCAN relaxation, 3 runs (5 atoms): from 13 s (672 k-points, 6 steps) to 23 s (640 k-points, spin-polarised, 5 steps) on 16 vCPUs (AMD EPYC), summing to 55 s.", "r²SCAN relaxation (5 atoms, 270 k-points, 6 steps): 17 s on 4 vCPUs (AMD EPYC).", "r²SCAN single point with band energies (5 atoms, 640 k-points, bands at 302 k-points, spin-polarised): 14 s on 16 vCPUs (AMD EPYC).", "Together these used 38 vCPU-minutes."]}}